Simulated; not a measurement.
{"material": "amorphous SiO₂/largely crystalline HfO₂ with an oxide layer of 50% Lu and 50% Y", "family": "dipole layers between amorphous silica and largely crystalline hafnia", "design": {"dopant": "Lu", "codopant": "Y", "share": 50}, "added_cations_1e14_per_cm2": {"Lu": 3.63, "Y": 3.63}, "method": "Learned potentials made this structure. NEP89 quenched the two films, and PET-MAD relaxed them, and then, with every mass set to 25 u, melted the middle of the stack at 5000 K, held it at 3200 K for 4.5 ps, cooled it to 1400 K in 9 ps and then to 100 K, and relaxed it. r²SCAN at 500 eV (PAW, Γ point, dipole correction) then relaxed it for up to 12 steps, towards 0.12 eV/Å. Atoms tagged 0 stayed where the potentials put them, and those tagged 2 moved as one body. The undoped stacks' and crystalline oxides' values were calculated beforehand in the DFT code, with the same PAW files. A threshold shift is the vacuum step of a blank, which is the same stack with a layer of HfO₂, less this stack's.", "check_against_measurements": "This method missed its check: for six elements, differences between mean shifts were 0.32 V off, where 0.25 was allowed and predicting no change gives 0.44. That supports a large change's direction, and not its size. The other quantities are unchecked. No measured shift was compared for Lu. Measured with Y alone, in other stacks: −0.14 V for 0.1 nm of its oxide, and −0.22 V for 0.7 nm (Zheng et al., IEEE Transactions on Electron Devices, 2022).", "limits": "There is no silicon channel, gate metal or fixed charge, and the layer was put at the interface by hand. The potentials have no explicit long-range electrostatics. PET-MAD's energies favour large dipoles more than r²SCAN's do, so it probably exaggerates differences between layers. The slab's free faces can set its gap. The melt's height is fixed by an assumed volume for each oxide, which the added thickness mostly repeats.", "note": "This is one small glass. Its step scatters from glass to glass by 0.6 to 1.2 V, depending on the layer, so only the mean of many is a prediction. A state's shares are as the DFT code divides it among the atoms, and another division would give other shares.", "zero_of_the_shifts": "The blank only adds HfO₂ to HfO₂, which should shift nothing, yet its vacuum step lies 0.26 ± 0.05 V from that of the stack with no layer, for an unknown cause. So the zero of these shifts is unsure by about that much, and those from the blank were mostly more negative than the measured ones.", "threshold_shift_of_all_cells_V": {"mean": -0.373, "standard_error": 0.077, "cells": 128, "mean_from_the_stack_with_no_layer": -0.108}, "r2SCAN": {"vacuum_step_hafnia_less_silica_eV": -1.125, "slab_gap_eV": 3.416, "highest_filled_state_shares": {"Si": 0.01, "O": 0.92, "Hf": 0.01, "Y": 0.02, "Lu": 0.04}, "lowest_empty_state_shares": {"Si": 0.02, "O": 0.46, "Hf": 0.02, "Y": 0.34, "Lu": 0.16}, "threshold_shift_V": -0.896, "largest_force_left_eV_per_angstrom": 0.563, "dopants": {"Lu": {"effective_coordination_number": 4.51, "oxygen_bond_angstrom": 2.186, "share_of_its_oxygens_on_Si": 0.56, "share_of_its_oxygens_on_Hf": 0.44}, "Y": {"effective_coordination_number": 4.73, "oxygen_bond_angstrom": 2.24, "share_of_its_oxygens_on_Si": 0.41, "share_of_its_oxygens_on_Hf": 0.59}}, "Si_O_Si_bridges": 40, "oxygens_on_one_Si": 16, "O_O_bonds": 0}, "structure_from_the_learned_potentials": {"cell_angstrom": [10.5, 10.5, 29.0], "elements": "Si O O Si O O Si O O O O O O O O O O O Si Si O Si O O O O Si Si O O Si O O Si Si O Si O Si Si O O O O Si Si O O O O O O O Si Si O O O Si Si Si O O Si O O O Si O O O Si O Hf Hf O Hf O O O Hf O O Hf O O O O O O Hf Hf Hf O O O O Hf O Hf Hf O O Hf Hf O O Hf O Hf Hf O Hf O Hf O Hf O O O O O Hf O O Hf O O O Hf O O O O O O O O O O O Hf O Hf O O O Y O Y O O Y O Lu Lu Lu O O Lu O O O Y", "tags": "11011001011100100110111101100100010001010000011110010010001101101000101011122212211221222112121122221112122112222112111122112212112121122122111211111111111111111111", "positions_angstrom": [[3.843, 10.027, 11.3], [3.4, 6.716, 9.736], [6.627, 9.704, 5.359], [8.819, 1.957, 11.737], [1.579, 5.866, 15.264], [6.718, 4.893, 7.553], [4.509, 2.993, 8.266], [5.864, 2.968, 9.171], [7.6, 8.615, 7.65], [9.855, 1.373, 12.864], [0.534, 3.427, 15.624], [9.113, 8.98, 9.846], [5.556, 5.339, 5.215], [1.045, 4.351, 5.876], [4.368, 9.828, 9.792], [8.348, 3.036, 8.216], [1.243, 9.675, 5.49], [7.701, 4.594, 10.094], [2.777, 2.361, 12.083], [0.204, 8.68, 6.266], [5.76, 5.927, 11.684], [6.909, 7.033, 11.531], [3.169, 0.99, 11.304], [2.233, 6.246, 12.033], [4.457, 6.346, 7.335], [6.778, 7.802, 10.086], [2.367, 7.332, 10.816], [7.862, 9.688, 6.435], [9.864, 2.401, 6.179], [10.395, 4.818, 10.153], [4.021, 10.445, 8.375], [7.293, 3.114, 5.768], [2.915, 6.08, 5.242], [0.481, 3.277, 9.89], [3.371, 5.82, 8.398], [4.822, 3.277, 6.686], [7.117, 3.914, 8.796], [0.936, 7.647, 10.141], [1.555, 5.878, 6.132], [8.969, 5.605, 10.178], [3.652, 4.265, 8.815], [3.831, 10.454, 5.255], [1.917, 5.953, 7.713], [3.85, 1.557, 8.465], [6.113, 4.17, 6.214], [2.426, 0.451, 14.511], [8.844, 6.609, 8.898], [2.397, 1.868, 13.614], [5.003, 10.17, 12.435], [1.891, 1.73, 6.108], [5.171, 9.845, 7.394], [1.7, 3.075, 11.026], [8.015, 0.734, 6.924], [0.844, 2.901, 6.612], [1.369, 4.631, 16.279], [9.223, 9.119, 5.758], [2.683, 10.059, 7.54], [0.941, 3.118, 8.226], [0.216, 9.008, 9.497], [8.033, 8.033, 9.082], [2.395, 0.167, 6.053], [3.038, 8.634, 11.54], [6.817, 8.004, 12.832], [8.362, 2.306, 6.745], [0.778, 10.172, 10.419], [4.749, 7.971, 5.336], [0.517, 7.113, 5.874], [4.431, 6.442, 5.721], [8.498, 6.454, 11.503], [0.293, 8.938, 7.873], [9.746, 2.357, 10.424], [5.069, 9.499, 5.795], [5.304, 0.457, 20.138], [6.027, 2.29, 19.539], [1.435, 9.356, 19.588], [3.798, 9.144, 21.965], [4.916, 7.396, 22.254], [6.281, 0.393, 23.726], [0.165, 7.512, 19.92], [3.797, 5.649, 21.966], [4.913, 0.394, 22.251], [6.818, 9.23, 15.151], [2.706, 6.191, 18.985], [7.579, 9.138, 23.355], [3.798, 2.147, 21.964], [7.454, 3.816, 19.479], [9.049, 5.642, 21.966], [6.325, 2.139, 21.768], [8.723, 0.388, 23.777], [2.868, 4.18, 16.789], [10.413, 0.516, 17.1], [2.33, 9.143, 23.359], [3.719, 4.535, 18.57], [3.474, 3.896, 23.778], [1.688, 0.633, 15.966], [0.432, 9.126, 17.903], [8.723, 3.887, 23.776], [4.913, 3.897, 22.252], [8.728, 7.39, 23.783], [7.576, 2.138, 23.352], [9.075, 7.983, 18.241], [7.145, 7.944, 19.002], [10.009, 8.152, 13.463], [2.328, 2.145, 23.354], [5.235, 8.891, 14.042], [1.032, 3.895, 23.728], [9.05, 9.138, 21.965], [5.438, 9.068, 19.38], [2.209, 3.712, 19.644], [10.167, 7.39, 22.257], [10.163, 3.89, 22.252], [1.079, 9.133, 21.774], [7.578, 5.639, 23.355], [0.077, 0.316, 20.209], [0.99, 5.602, 19.612], [3.48, 7.397, 23.785], [7.256, 0.289, 16.438], [10.04, 2.198, 18.164], [4.094, 3.315, 12.372], [8.601, 9.982, 17.697], [6.326, 9.136, 21.771], [6.286, 7.39, 23.728], [6.628, 5.878, 19.553], [8.628, 5.951, 18.861], [6.282, 3.893, 23.726], [2.328, 5.645, 23.358], [6.425, 1.865, 14.954], [1.075, 2.138, 21.77], [0.438, 5.023, 17.678], [0.898, 2.198, 19.701], [6.326, 5.64, 21.77], [5.594, 9.993, 17.555], [1.076, 5.639, 21.772], [7.015, 1.879, 17.77], [4.995, 3.954, 20.163], [3.474, 0.396, 23.776], [9.048, 2.138, 21.962], [4.547, 7.093, 14.161], [1.036, 7.39, 23.733], [1.032, 0.395, 23.727], [9.092, 1.018, 15.706], [9.003, 4.036, 18.19], [5.593, 5.239, 17.93], [10.164, 0.389, 22.253], [5.075, 7.217, 20.164], [7.589, 0.953, 11.441], [10.22, 3.928, 20.113], [6.114, 1.869, 12.716], [7.993, 3.105, 12.613], [9.2, 3.173, 14.594], [3.922, 10.409, 15.046], [8.098, 4.033, 16.415], [8.312, 7.331, 14.474], [3.377, 9.27, 18.939], [4.132, 5.551, 12.797], [0.085, 9.947, 12.44], [3.609, 0.437, 17.38], [1.778, 9.851, 13.573], [8.96, 7.404, 16.47], [0.589, 6.354, 13.56], [9.34, 5.39, 14.053], [4.541, 2.434, 18.036], [1.855, 0.818, 18.578], [6.047, 3.393, 16.502]]}, "structure_after_r2SCAN": {"cell_angstrom": [10.5, 10.5, 29.0], "elements": "Si O O Si O O Si O O O O O O O O O O O Si Si O Si O O O O Si Si O O Si O O Si Si O Si O Si Si O O O O Si Si O O O O O O O Si Si O O O Si Si Si O O Si O O O Si O O O Si O Hf Hf O Hf O O O Hf O O Hf O O O O O O Hf Hf Hf O O O O Hf O Hf Hf O O Hf Hf O O Hf O Hf Hf O Hf O Hf O Hf O O O O O Hf O O Hf O O O Hf O O O O O O O O O O O Hf O Hf O O O Y O Y O O Y O Lu Lu Lu O O Lu O O O Y", "tags": "11011001011100100110111101100100010001010000011110010010001101101000101011122212211221222112121122221112122112222112111122112212112121122122111211111111111111111111", "positions_angstrom": [[3.942, 10.078, 11.223], [3.4, 6.734, 9.729], [6.627, 9.704, 5.359], [8.972, 2.148, 11.696], [2.226, 5.807, 14.776], [6.718, 4.893, 7.553], [4.509, 2.993, 8.266], [5.865, 2.962, 9.178], [7.6, 8.615, 7.65], [10.192, 1.884, 12.742], [0.988, 3.488, 15.302], [9.075, 8.935, 9.842], [5.556, 5.339, 5.215], [1.045, 4.351, 5.876], [4.453, 9.774, 9.737], [8.348, 3.036, 8.216], [1.243, 9.675, 5.49], [7.697, 4.587, 10.09], [2.824, 2.344, 11.942], [0.204, 8.68, 6.266], [5.618, 5.865, 11.73], [6.763, 6.934, 11.416], [3.238, 1.015, 11.101], [2.24, 6.418, 12.086], [4.457, 6.346, 7.335], [6.698, 7.649, 9.947], [2.42, 7.416, 10.815], [7.862, 9.688, 6.435], [9.864, 2.401, 6.179], [10.404, 4.843, 10.16], [4.021, 10.445, 8.375], [7.293, 3.114, 5.768], [2.915, 6.08, 5.242], [0.508, 3.322, 9.843], [3.371, 5.82, 8.398], [4.822, 3.277, 6.686], [7.117, 3.914, 8.796], [0.994, 7.738, 10.142], [1.555, 5.878, 6.132], [8.965, 5.601, 10.203], [3.652, 4.265, 8.815], [3.831, 10.454, 5.255], [1.917, 5.953, 7.713], [3.85, 1.557, 8.465], [6.113, 4.17, 6.214], [2.44, 0.338, 14.316], [8.87, 6.579, 8.902], [2.441, 1.708, 13.403], [5.134, 10.3, 12.3], [1.891, 1.73, 6.108], [5.171, 9.845, 7.394], [1.747, 3.099, 10.931], [8.015, 0.734, 6.924], [0.844, 2.901, 6.612], [1.841, 4.696, 15.903], [9.223, 9.119, 5.758], [2.683, 10.059, 7.54], [0.941, 3.118, 8.226], [0.179, 9.027, 9.494], [8.019, 7.977, 9.056], [2.395, 0.167, 6.053], [3.132, 8.708, 11.544], [6.717, 8.034, 12.599], [8.362, 2.306, 6.745], [0.685, 10.266, 10.348], [4.749, 7.971, 5.336], [0.517, 7.113, 5.874], [4.431, 6.442, 5.721], [8.376, 6.413, 11.513], [0.293, 8.938, 7.873], [9.743, 2.404, 10.287], [5.069, 9.499, 5.795], [5.672, 0.592, 19.709], [6.408, 2.421, 19.144], [1.775, 9.528, 19.186], [4.199, 9.311, 21.538], [5.316, 7.563, 21.826], [6.681, 0.56, 23.299], [0.526, 7.658, 19.514], [4.197, 5.816, 21.538], [5.314, 0.562, 21.824], [7.009, 9.259, 14.867], [3.089, 6.366, 18.531], [7.98, 9.305, 22.927], [4.199, 2.314, 21.536], [7.825, 3.968, 19.01], [9.449, 5.809, 21.538], [6.725, 2.306, 21.34], [9.124, 0.556, 23.349], [3.335, 4.237, 16.406], [10.566, 0.658, 16.733], [2.731, 9.31, 22.931], [4.112, 4.704, 18.197], [3.875, 4.063, 23.35], [1.884, 0.723, 15.791], [0.728, 9.304, 17.529], [9.124, 4.054, 23.348], [5.314, 4.064, 21.824], [9.128, 7.557, 23.355], [7.976, 2.305, 22.925], [9.433, 8.108, 17.779], [7.471, 8.066, 18.512], [9.745, 8.45, 13.12], [2.728, 2.312, 22.926], [5.339, 8.922, 13.892], [1.432, 4.062, 23.3], [9.45, 9.305, 21.537], [5.752, 9.193, 18.954], [2.583, 3.897, 19.244], [10.568, 7.557, 21.83], [10.564, 4.057, 21.825], [1.479, 9.3, 21.347], [7.979, 5.806, 22.927], [0.386, 0.492, 19.775], [1.39, 5.778, 19.188], [3.88, 7.564, 23.357], [7.489, 0.382, 16.036], [10.412, 2.368, 17.758], [4.114, 3.291, 12.315], [8.852, 10.092, 17.318], [6.727, 9.303, 21.343], [6.687, 7.557, 23.3], [6.997, 6.035, 19.109], [8.998, 6.116, 18.366], [6.682, 4.06, 23.298], [2.728, 5.812, 22.93], [6.432, 1.821, 14.728], [1.475, 2.306, 21.342], [0.88, 5.196, 17.224], [1.275, 2.366, 19.297], [6.726, 5.807, 21.342], [5.872, 10.13, 17.147], [1.476, 5.806, 21.344], [7.376, 1.967, 17.395], [5.41, 4.14, 19.744], [3.874, 0.563, 23.349], [9.448, 2.304, 21.534], [4.652, 7.154, 14.154], [1.437, 7.556, 23.305], [1.433, 0.562, 23.3], [9.31, 1.147, 15.298], [9.402, 4.209, 17.779], [5.975, 5.402, 17.488], [10.564, 0.556, 21.825], [5.449, 7.341, 19.738], [8.026, 0.854, 11.692], [10.59, 4.12, 19.676], [6.221, 1.911, 12.582], [8.021, 3.249, 12.45], [9.685, 3.541, 14.232], [3.945, 10.293, 14.774], [8.448, 4.163, 16.011], [8.322, 7.308, 14.107], [3.713, 9.366, 18.517], [3.976, 5.534, 13.0], [-0.171, 10.256, 12.295], [3.92, 0.59, 17.022], [1.555, 9.729, 13.579], [9.417, 7.626, 15.96], [0.868, 7.115, 13.712], [9.861, 5.67, 13.812], [4.93, 2.6, 17.691], [2.356, 0.973, 18.388], [6.393, 3.511, 16.172]]}, "run_times": ["melt and quench of 2 cells with the learned potential PET-MAD, 64 runs (164 atoms): 2,047 to 5,212 s each on 4 vCPUs (AMD EPYC, Intel Xeon).", "r²SCAN relaxation, 128 runs (164 atoms): 135 to 1,045 s each on 16 vCPUs (AMD EPYC, Intel Xeon).", "HSE06 single point, 4 runs (164 atoms): 810 to 1,024 s each on 16 vCPUs (Intel Xeon)."]}